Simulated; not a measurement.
{"series": "Loss of X from ZnFX as a radical, in the gas", "what_changes": "the ligand X", "about": "These values are gathered from the members' own records, and the series may have further members that aren't given here. A pair of members is compared in the methods that have both. The methods disagree on it if two put it in opposite orders, each by more than any stated margin, and it's otherwise too close to tell if one is within that margin. Signs are counted likewise. A percentage is null where the mean size is within the margin. Agreement between methods doesn't show that they're right.", "quantities": [{"quantity": "the reaction's enthalpy at 298 K, in kJ/mol", "methods_and_checks": ["Single points, in Gaussian bases, on PBE0-D3(BJ) structures, with shared vibrational and spin–orbit terms. CCSD(T) is in a triple-zeta basis, with MP2's correction to quadruple zeta. A member may never have been made. The check that follows covers only the members that are marked as within it. On 36 measured main-group bond enthalpies (nearly all to H, halogens or alkyls, and none of them to Ga or In), ωB97M-V is off by a mean of 10 kJ/mol (3.1%), and passes the marks that were set beforehand."], "members": [{"member": "ZnHF (X = H)", "note": "It's within the check.", "ωB97M-V": 343.5, "PBE0-D3(BJ)": 325.8, "r²SCAN-D4": 335.6, "ωB97M(2)": 340.9, "CCSD(T)": 348.2}, {"member": "ZnMeF (X = Me)", "note": "Bonds like this one missed the check: ωB97M-V puts the first bonds of ZnEt2, CdMe2 and HgMe2 15 to 26% over their measured values, and CCSD(T) is high too.", "ωB97M-V": 322.0, "PBE0-D3(BJ)": 309.7, "r²SCAN-D4": 301.4, "ωB97M(2)": 323.9, "CCSD(T)": 330.9}, {"member": "ZnF2 (X = F)", "note": "It's within the check.", "ωB97M-V": 498.6, "PBE0-D3(BJ)": 482.8, "r²SCAN-D4": 494.9, "ωB97M(2)": 497.4, "CCSD(T)": 506.2}, {"member": "ZnFCl (X = Cl)", "note": "It's within the check.", "ωB97M-V": 429.2, "PBE0-D3(BJ)": 420.8, "r²SCAN-D4": 424.8, "ωB97M(2)": 425.2, "CCSD(T)": 430.0}, {"member": "ZnF(OH) (X = OH, hydroxo)", "ωB97M-V": 402.6, "PBE0-D3(BJ)": 388.3, "r²SCAN-D4": 393.4, "ωB97M(2)": 407.4, "CCSD(T)": 414.2}], "agreement": {"margin": 4.0, "all methods": {"on_each_member's_sign": {"agree": 5, "disagree": 0}, "on_each_pair's_order": {"agree": 10, "disagree": 0}}, "PBE0-D3(BJ) against ωB97M-V": {"on_each_member's_sign": {"agree": 5, "disagree": 0}, "on_each_pair's_order": {"agree": 10, "disagree": 0}, "mean_difference": -13.7, "mean_absolute_difference_as_percent_of_the_mean_size": 3.4, "mean_absolute_difference_in_changes_between_members_as_percent_of_their_mean_size": 5.0}, "r²SCAN-D4 against ωB97M-V": {"on_each_member's_sign": {"agree": 5, "disagree": 0}, "on_each_pair's_order": {"agree": 10, "disagree": 0}, "mean_difference": -9.16, "mean_absolute_difference_as_percent_of_the_mean_size": 2.3, "mean_absolute_difference_in_changes_between_members_as_percent_of_their_mean_size": 8.8}, "ωB97M(2) against ωB97M-V": {"on_each_member's_sign": {"agree": 5, "disagree": 0}, "on_each_pair's_order": {"agree": 10, "disagree": 0}, "mean_difference": -0.22, "mean_absolute_difference_as_percent_of_the_mean_size": 0.7, "mean_absolute_difference_in_changes_between_members_as_percent_of_their_mean_size": 5.0}, "CCSD(T) against ωB97M-V": {"on_each_member's_sign": {"agree": 5, "disagree": 0}, "on_each_pair's_order": {"agree": 10, "disagree": 0}, "mean_difference": 6.72, "mean_absolute_difference_as_percent_of_the_mean_size": 1.7, "mean_absolute_difference_in_changes_between_members_as_percent_of_their_mean_size": 5.9}}}, {"quantity": "the length of the bond that breaks, in Å", "methods_and_checks": ["Relaxed in PBE0-D3(BJ), in the DFT code. On 33 measured gas-phase bond lengths, PBE0-D3(BJ) is off by a mean of 0.009 Å (0.5%), and passes the marks that were set beforehand."], "members": [{"member": "ZnHF (X = H)", "PBE0-D3(BJ)": 1.488}, {"member": "ZnMeF (X = Me)", "PBE0-D3(BJ)": 1.899}, {"member": "ZnF2 (X = F)", "PBE0-D3(BJ)": 1.718}, {"member": "ZnFCl (X = Cl)", "PBE0-D3(BJ)": 2.055}, {"member": "ZnF(OH) (X = OH, hydroxo)", "PBE0-D3(BJ)": 1.748}]}]}